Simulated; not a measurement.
{"formula": "MgHg2Cl6", "space_group": "P-1", "property": "refractive index and optical absorption", "method": {"name": "r²SCAN+rVV10 by independent particles, moved to HSE06's gap, without excitons, local fields, phonons or spin–orbit coupling", "program": "dft", "known_error": "In our tests on 54 crystals with direct gaps over 1.2 eV, it missed the refractive index measured below the gap by 3% on average, while Abbe numbers were about a quarter too high, and absorption near the edge was often only half the measured."}, "notes": ["Local fields would lower the index and the absorption most for light polarised perpendicular to its layers. In our tests on four layered semiconductors, that index less the one within the layers was 0.2 to 0.6 too high, so a large birefringence may be half the real one, and a small one many times too small or of the wrong sign. If p, d or f levels of Hg form a band edge, spin–orbit coupling mixes them, which can brighten a weak or forbidden transition, though not one that parity forbids, and can shrink the spread between polarisations.", "The onsets share the error of HSE06's gap. In our tests on 150 semiconductors to which it gave 1 to 4 eV, HSE06 missed the measured gap by 0.3 eV on average, and was up to about 1 eV too narrow in ionic ones.", "The remaining notes are on the crystal's structure and ground state.", "The gap of a halide in r²SCAN+rVV10 is typically 25 to 35% too narrow, by our tests."], "values": {"refractive_index_at_long_wavelengths": 1.91, "electronic_permittivity": 3.64, "refractive_index_at_589_nm": 1.95, "refractive_index_at_589_nm_by_polarisation": {"at 29° from b": 1.88, "at 41° from c": 1.9, "at 48° from a": 2.08}, "birefringence_at_long_wavelengths": 0.183, "birefringence_at_589_nm": 0.202, "abbe_number": 27, "onset_of_direct_absorption_at_1_per_μm_eV": 4.2, "onset_above_band_gap_eV": 0.41, "onset_of_direct_absorption_at_10_per_μm_eV": 4.74, "direct_absorption_at_589_nm_per_μm": 0, "efficiency_of_an_ideal_solar_cell_0.5_μm_thick_by_direct_absorption_percent": 0.0}, "structure": {"cell": {"a": 3.794, "b": 6.454, "c": 9.373, "alpha": 78.9, "beta": 84, "gamma": 86.33}, "sites": [["Mg", "1a", 0, 0, 0], ["Hg", "2i", 0.3537, 0.4263, 0.3198], ["Cl", "2i", 0.0399, 0.3744, 0.8488], ["Cl", "2i", 0.2539, 0.7555, 0.5075], ["Cl", "2i", 0.4467, 0.1001, 0.1491]], "relaxed_in": "r²SCAN+rVV10", "starting_structure": "a calculated one from the Alexandria database"}, "ground_state": {"method": "r²SCAN+rVV10", "program": "dft", "energy_above_hull_meV_per_atom": 35, "magnetic_order": "none"}, "notes_on_the_results": {"notes": ["Every transition is moved up by 0.84 eV, which makes the least direct gap 3.79 eV, as in HSE06. That is also its band gap.", "The transition across r²SCAN+rVV10's least direct gap, at Γ, is weak: its Kane energy 2|p|²/m is 0.06 eV, as a mean over polarisations. The first transition at that point whose mean Kane energy is 1 eV or more lies 0.63 eV higher.", "Direct absorption that is under 1 per μm, but can still matter in a thick piece, begins at the least direct gap of 3.79 eV.", "Some polarisation reaches 1 per μm at 4.10 eV, and at 4.46 eV all of them do, a spread of 0.36 eV. The first polarisation lies at 23° from b and the last at 5° from a, 74° apart.", "Up to 11 eV, the mean ε₂, smoothed by 0.1 eV, has peaks of 2.6 at 5.8 eV and 3.9 at 8.6 eV."]}, "run_times": {"this_property": ["HSE06 single point with band energies (9 atoms, 48 k-points, bands at 6 k-points): 30 s on 16 vCPUs (Intel Xeon).", "r²SCAN+rVV10 single point with independent-particle optics (9 atoms, 96 k-points, 88 bands, k·p interpolation between the k-points): 2.1 min on 4 vCPUs (Intel Xeon).", "r²SCAN+rVV10 single point with independent-particle optics (9 atoms, 96 k-points, 1 k-point for the optics, 19 empty bands): 72 s on 4 vCPUs (Intel Xeon).", "Together these used 21 vCPU-minutes."]}}